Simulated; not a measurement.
{"formula": "C14H15AlBCl4NO2", "space_group": "P-1", "property": "refractive index and optical absorption", "method": {"name": "r²SCAN+rVV10 by independent particles, moved to HSE06's gap, without excitons, local fields, phonons or spin–orbit coupling", "program": "dft", "known_error": "In our tests on three crystals of molecules or rare-gas atoms the refractive index was 6 to 9% too high, partly because their relaxed cells are denser than the measured ones."}, "notes": ["Local fields, which are strong in a molecule or a molecular ion, would lower the index most along its bonds, and can halve the birefringence, though they hardly changed a carbonate's.", "The onsets rest on HSE06's gap, which is too narrow in such crystals, and leave out excitons, which lower a real edge and so take back much of that error, or reverse it. In our two tests, that gap lay 0.3 and 0.4 eV above the measured edge of absorption.", "Coordinates of k are in the reciprocal axes of the conventional cell.", "The remaining notes are on the crystal's structure and ground state.", "In a crystal of molecules, the gap in r²SCAN+rVV10 was typically 35 to 45% narrower than by G₀W₀ in our tests."], "values": {"refractive_index_at_long_wavelengths": 1.72, "electronic_permittivity": 2.98, "refractive_index_at_589_nm": 1.76, "refractive_index_at_589_nm_by_polarisation": {"at 34° from b": 1.57, "at 27° from a": 1.8, "at 34° from c": 1.91}, "birefringence_at_long_wavelengths": 0.293, "birefringence_at_589_nm": 0.339, "abbe_number": 24, "onset_of_direct_absorption_at_1_per_μm_eV": 4.08, "onset_above_band_gap_eV": 0.07, "onset_of_direct_absorption_at_10_per_μm_eV": 4.24, "direct_absorption_at_589_nm_per_μm": 0, "efficiency_of_an_ideal_solar_cell_0.5_μm_thick_by_direct_absorption_percent": 0.0}, "structure": {"cell": {"a": 6.794, "b": 7.574, "c": 17.207, "alpha": 84.74, "beta": 85.98, "gamma": 79.06}, "sites": [["N", "2i", 0.1982, 0.0992, 0.3332], ["H", "2i", 0.0271, 0.9411, 0.408], ["H", "2i", 0.099, 0.5805, 0.8695], ["H", "2i", 0.1055, 0.2178, 0.3469], ["H", "2i", 0.1799, 0.8472, 0.7041], ["H", "2i", 0.1829, 0.5035, 0.1952], ["H", "2i", 0.2238, 0.0158, 0.4527], ["H", "2i", 0.2871, 0.8142, 0.1046], ["H", "2i", 0.2824, 0.8384, 0.3883], ["H", "2i", 0.3133, 0.9546, 0.8184], ["H", "2i", 0.4184, 0.919, 0.2167], ["H", "2i", 0.4162, 0.233, 0.2729], ["H", "2i", 0.3872, 0.7409, 0.9779], ["H", "2i", 0.4322, 0.1996, 0.3765], ["H", "2i", 0.4694, 0.5749, 0.8577], ["H", "2i", 0.5113, 0.013, 0.3192], ["Al", "2i", 0.1953, 0.4399, 0.6246], ["B", "2i", 0.1026, 0.156, 0.9339], ["C", "2i", 0.0236, 0.0807, 0.8647], ["C", "2i", 0.0546, 0.3845, 0.1073], ["C", "2i", 0.08, 0.9223, 0.7465], ["C", "2i", 0.1036, 0.2932, 0.041], ["C", "2i", 0.1255, 0.0419, 0.2624], ["C", "2i", 0.1533, 0.9838, 0.8102], ["C", "2i", 0.1828, 0.8888, 0.1457], ["C", "2i", 0.1812, 0.9626, 0.4011], ["C", "2i", 0.2141, 0.4303, 0.1431], ["C", "2i", 0.2587, 0.9489, 0.2092], ["C", "2i", 0.3005, 0.2489, 0.0108], ["C", "2i", 0.4058, 0.1392, 0.3241], ["C", "2i", 0.4115, 0.3853, 0.113], ["C", "2i", 0.4595, 0.2925, 0.0456], ["O", "2i", 0.0218, 0.7667, 0.0058], ["O", "2i", 0.3024, 0.1616, 0.9437], ["Cl", "2i", 0.1217, 0.5397, 0.3488], ["Cl", "2i", 0.2324, 0.6925, 0.5635], ["Cl", "2i", 0.3059, 0.2171, 0.5561], ["Cl", "2i", 0.346, 0.4078, 0.732]], "relaxed_in": "r²SCAN+rVV10", "starting_structure": "a measured one from the Crystallography Open Database"}, "ground_state": {"method": "r²SCAN+rVV10", "program": "dft", "energy_above_hull_meV_per_atom": 172, "magnetic_order": "none"}, "notes_on_the_results": {"notes": ["Every transition is moved up by 0.75 eV, which makes the least direct gap 4.08 eV, as in HSE06. The band gap in HSE06 is 4.01 eV, and without phonons nothing is absorbed between the two.", "The transition across r²SCAN+rVV10's least direct gap, at a point near k = (0.37, 0.24, −0.26), is weak: its Kane energy 2|p|²/m is 0.12 eV, as a mean over polarisations. The first transition at that point whose mean Kane energy is 1 eV or more lies 1.27 eV higher.", "Some polarisation reaches 1 per μm at 4.08 eV, and each has done so by 4.74 eV. But they don't all reach it at once until 5.27 eV.", "Up to 11 eV, the mean ε₂, smoothed by 0.1 eV, has peaks of 2.0 at 4.3 eV, 2.7 at 5.4 eV and 3.7 at 6.1 eV."]}, "run_times": {"this_property": ["HSE06 single point with band energies (76 atoms, 9 k-points, bands at 8 k-points): 49 s on 32 vCPUs (Intel Xeon).", "r²SCAN+rVV10 single point with independent-particle optics (76 atoms, 24 k-points, 12-point k-mesh for the optics, 320 bands, k·p interpolation between the k-points): 45 s on 16 vCPUs (AMD EPYC).", "r²SCAN+rVV10 single point with independent-particle optics (76 atoms, 24 k-points, 1 k-point for the optics, 110 empty bands): 44 s on 16 vCPUs (AMD EPYC).", "Together these used 50 vCPU-minutes."]}}